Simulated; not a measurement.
{"formula": "LaSc3Al8", "space_group": "P3m1", "property": "electric field gradients and quadrupole couplings", "method": {"name": "r²SCAN", "program": "dft", "known_error": "In our tests on 74 crystals, 83 quadrupole couplings of various elements lay typically 10% from the measured ones, and within 25% four times in five, though small ones can be far off."}, "notes": ["The gradients are for atoms at rest. Vzz is the tensor's principal value of largest size. A coupling is the size of eQVzz/h, for the isotope's tabulated quadrupole moment Q (Stone, IAEA, INDC(NDS)-0833, 2021). A site's number counts its element's sites in the structure's order."], "caution": "Some of these results are doubtful; see the notes after them.", "values": {"sites": {"La": {"Vzz_1e21_V_per_m2": -2.73, "asymmetry": 0.0, "isotope": "139La", "quadrupole_coupling_size_MHz": 13.6, "highest_NQR_line_MHz": 2.91}, "Sc1": {"Vzz_1e21_V_per_m2": 0.5, "asymmetry": 0.0, "isotope": "45Sc", "quadrupole_coupling_size_MHz": 2.67, "highest_NQR_line_MHz": 0.572}, "Sc2": {"Vzz_1e21_V_per_m2": -0.64, "asymmetry": 0.0, "isotope": "45Sc", "quadrupole_coupling_size_MHz": 3.42, "highest_NQR_line_MHz": 0.733}, "Sc3": {"Vzz_1e21_V_per_m2": -0.73, "asymmetry": 0.0, "isotope": "45Sc", "quadrupole_coupling_size_MHz": 3.9, "highest_NQR_line_MHz": 0.835}, "Al1": {"Vzz_1e21_V_per_m2": 0.85, "asymmetry": 0.0, "Vzz_axis": "along c", "isotope": "27Al", "quadrupole_coupling_size_MHz": 3.03, "highest_NQR_line_MHz": 0.909}, "Al2": {"Vzz_1e21_V_per_m2": 2.11, "asymmetry": 0.0, "Vzz_axis": "along c", "isotope": "27Al", "quadrupole_coupling_size_MHz": 7.47, "highest_NQR_line_MHz": 2.24}, "Al3": {"Vzz_1e21_V_per_m2": -1.16, "asymmetry": 0.23, "Vzz_axis": "at right angles to c", "isotope": "27Al", "quadrupole_coupling_size_MHz": 4.12, "highest_NQR_line_MHz": 1.22}, "Al4": {"Vzz_1e21_V_per_m2": 0.49, "asymmetry": 0.41, "Vzz_axis": "at 32° to its shortest bond (to Al)", "isotope": "27Al", "quadrupole_coupling_size_MHz": 1.74, "highest_NQR_line_MHz": 0.507}}}, "structure": {"cell": {"a": 5.425, "c": 9.031}, "sites": [["La", "1a", 0, 0, 0], ["Sc", "1a", 0, 0, 0.3681], ["Sc", "1b", "1/3", "2/3", 0.4989], ["Sc", "1b", "1/3", "2/3", 0.8563], ["Al", "1c", "2/3", "1/3", 0.4376], ["Al", "1c", "2/3", "1/3", 0.93], ["Al", "3d", 0.4965, 0.5035, 0.1961], ["Al", "3d", 0.837, 0.163, 0.6754]], "relaxed_in": "r²SCAN", "starting_structure": "a calculated one from the Alexandria database"}, "ground_state": {"method": "r²SCAN", "program": "dft", "energy_above_hull_meV_per_atom": 46, "magnetic_order": "none"}, "notes_on_the_results": {"notes": ["By Löwdin's projections, Al1's p orbital along the axis of Vzz holds 0.67 electrons, and the two across it 0.87 each on average; Al2's p orbital along the axis of Vzz holds 0.61 electrons, and the two across it 0.82 each on average; Al3's p orbital along the axis of Vzz holds 0.84 electrons, and the two across it 0.75 each on average. These counts move charge from anions to cations, so they compare only between sites with like neighbours, and to about 0.03 electron. In our tests such counts followed large changes of a gradient, but not always those of about 10%.", "At La, Sc1, Sc2 and Sc3, a coarser mesh of k-points may change the gradient by up to a quarter, or by 0.04 × 10²¹ V/m² where it is small.", "The remaining notes are on the crystal's structure and ground state.", "Another structure of this formula, one from Alexandria in space group R3m, lies 8 meV per atom below the crystal."]}, "run_times": {"this_property": ["r²SCAN single point with electric field gradients (12 atoms, 972 k-points): 8 s on 16 vCPUs (AMD EPYC).", "r²SCAN single point with electric field gradients (12 atoms, 450 k-points): 42 s on 4 vCPUs (Intel Xeon).", "r²SCAN single point (12 atoms, 450 k-points): 52 s on 4 vCPUs (Intel Xeon).", "Together these used 8.4 vCPU-minutes."]}}